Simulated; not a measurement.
{"formula": "Ag2MgSnSe4", "space_group": "I-4", "property": "Raman spectrum", "method": {"name": "harmonic modes at Γ, from force constants by displacements in r²SCAN+rVV10, and Born charges and Raman tensors by perturbation theory in r²SCAN, with Placzek's formula for a powder's areas at 532 nm and 300 K, off resonance", "program": "The DFT code, with our own scripts for the modes, their symmetries and their areas", "known_error": "In our tests on 40 insulators, half of 110 measured Raman lines were met within 1.4%, and nine in ten within 7%; the line of largest area was the one that is measured strongest in 8 of 10 crystals (whose spectra we took from memory), and no efficiency was set against a measured one."}, "notes": ["Strongest means of largest area. Widths aren't calculated, and a narrow line may stand taller.", "Only a few kinds of bond are examined in naming a mode's motion, so it may also stretch others.", "The values leave out spin–orbit coupling.", "The remaining notes are on the crystal's structure and ground state.", "r²SCAN+rVV10 puts Cu's and Ag's filled d levels too high, so such a compound's gap is typically 0.6 to 1.1 eV too narrow, and can close."], "caution": "Some of these results are doubtful; see the notes after them.", "values": {"lines_allowed_by_symmetry": 15, "strongest_line_cm-1": 193, "strongest_line_percent_of_area": 47, "strongest_line_efficiency_1e-9_per_cm_per_sr": 16000, "total_efficiency_1e-9_per_cm_per_sr": 34000, "lines": [{"frequency_cm-1": 18, "symmetry": "E", "area_percent_of_strongest": null, "kinetic_energy_and_motion": "Ag 64%, Se 32%"}, {"frequency_cm-1": 49, "symmetry": "B", "area_percent_of_strongest": null, "kinetic_energy_and_motion": "Ag 46%, Se 27%, Sn 23%"}, {"frequency_cm-1": 52, "symmetry": "B", "area_percent_of_strongest": 1, "kinetic_energy_and_motion": "Ag 74%, Se 21%"}, {"frequency_cm-1": 72, "symmetry": "E", "area_percent_of_strongest": 13, "kinetic_energy_and_motion": "Se 38%, Ag 29%, Sn 26%"}, {"frequency_cm-1": 123, "symmetry": "E", "area_percent_of_strongest": 15, "kinetic_energy_and_motion": "Ag 45%, Se 40%"}, {"frequency_cm-1": 140, "symmetry": "B", "area_percent_of_strongest": 15, "kinetic_energy_and_motion": "Se 60%, Ag 25%"}, {"frequency_cm-1": 150, "symmetry": "A", "area_percent_of_strongest": 4, "kinetic_energy_and_motion": "Se 100%"}, {"frequency_cm-1": 154, "symmetry": "B", "area_percent_of_strongest": 4, "kinetic_energy_and_motion": "Se 69%, Ag 24%"}, {"frequency_cm-1": 155, "symmetry": "E", "area_percent_of_strongest": 11, "kinetic_energy_and_motion": "Se 69%, Ag 29%"}, {"frequency_cm-1": 157, "symmetry": "A", "area_percent_of_strongest": 43, "kinetic_energy_and_motion": "Se 100%"}, {"frequency_cm-1": 193, "symmetry": "A", "area_percent_of_strongest": 100, "kinetic_energy_and_motion": "Se 100%; stretches Sn–Se"}, {"frequency_cm-1": 227, "symmetry": "E", "area_percent_of_strongest": 3, "kinetic_energy_and_motion": "Se 56%, Sn 44%; stretches Sn–Se"}, {"frequency_cm-1": 229, "symmetry": "B", "area_percent_of_strongest": 2, "kinetic_energy_and_motion": "Se 56%, Sn 43%; stretches Sn–Se"}, {"frequency_cm-1": 278, "symmetry": "B", "area_percent_of_strongest": "<1", "kinetic_energy_and_motion": "Mg 79%, Se 21%; stretches Mg–Se"}, {"frequency_cm-1": 284, "symmetry": "E", "area_percent_of_strongest": "<1", "kinetic_energy_and_motion": "Mg 81%, Se 19%; stretches Mg–Se"}], "optical_modes_by_where_symmetry_allows_them": {"Raman": "3A", "Raman and infrared": "6B + 6E"}, "mean_electronic_permittivity": 7.33}, "structure": {"cell": {"a": 6.075, "c": 11.688}, "sites": [["Ag", "2a", 0, 0, 0], ["Ag", "2c", 0, 0.5, 0.25], ["Mg", "2b", 0, 0, 0.5], ["Sn", "2d", 0, 0.5, 0.75], ["Se", "8g", 0.2378, 0.2527, 0.6245]], "relaxed_in": "r²SCAN+rVV10", "starting_structure": "a calculated one from the Alexandria database"}, "ground_state": {"method": "r²SCAN+rVV10", "program": "dft", "energy_above_hull_meV_per_atom": 19, "magnetic_order": "none"}, "notes_on_the_results": {"notes": ["Its lines under 50 cm⁻¹ aren't counted among the strongest, in the shares or in the efficiencies. They lie close to the laser's own line, and their areas go nearly as the inverse square of an unsure frequency. As calculated, and in percent of the strongest line above 50 cm⁻¹, those areas are 1 at 18 and 7 at 49 cm⁻¹.", "In the vibration at 193 cm⁻¹, with the largest move of an atom taken as 0.1 Å, the first-order changes of length include +0.10 Å for Sn–Se (2.55 Å long), −0.05 Å for Mg–Se (2.56 Å long) and −0.03 to −0.02 Å for Ag–Se (2.63 to 2.65 Å long).", "For the three strongest lines above 50 cm⁻¹, the sites with at least 15% of the kinetic energy are: Se (100%) in the A line at 193 cm⁻¹; Se (100%) in the A line at 157 cm⁻¹; Se (60%) and Ag2 (24%) in the B line at 140 cm⁻¹. An element's sites are numbered in the structure's order.", "With a least direct gap of only 0.73 eV in r²SCAN+rVV10, the Raman strengths are rough, and in our test a gap of 1.2 eV gave ZnO the wrong strongest line. They grow fast as a gap narrows, so any error in the gap shows in them, and a laser of 2.33 eV that is near the real gap, or above it, gives other strengths, by resonance.", "The lowest frequency is too near zero to tell whether the crystal would distort, since for such a vibration a real one under 20 cm⁻¹ can't be told from an imaginary one.", "Polar modes are given at their transverse frequencies, with only the Raman area that is scattered within about 15 cm⁻¹ of those. Their longitudinal and oblique waves scatter at other frequencies, up to 298 cm⁻¹, and are left out of the lines, the total and the shares.", "A separate calculation of its harmonic spectrum, by frozen waves, found no imaginary mode at its own wavevectors."]}, "run_times": {"this_property": ["r²SCAN+rVV10 finite-difference Γ-point phonons with their ground state (8 atoms, 200 k-points): 1.7 min on 16 vCPUs (AMD EPYC).", "r²SCAN DFPT permittivity and Born charges with their ground state (8 atoms, 200 k-points, further k-points of its own for the field's response): 72 s on 16 vCPUs (AMD EPYC).", "r²SCAN DFPT Raman tensors and χ⁽²⁾ with their ground state (8 atoms, 4×4×4 k-mesh, 7×7×7 k-mesh for the density and further k-points of its own for the field's response): 10 min on 16 vCPUs (AMD EPYC).", "Together these used 3.5 vCPU-hours."]}}